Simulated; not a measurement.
{"formula": "Ba2P2TeO9", "space_group": "P-1", "property": "infrared spectrum", "method": {"name": "r²SCAN, from the harmonic vibrations at Γ and the Born charges", "program": "dft", "known_error": "In our tests of r²SCAN on 200 measured infrared and Raman lines of 41 crystals, half of the frequencies were within 1.6% and nine in ten within 7%, soft ones worst, but no intensity was compared with a measurement."}, "notes": ["By symmetry, the optical modes are 42Ag, seen in Raman spectra alone; and 39Au, seen in infrared spectra alone.", "Only a few kinds of bond are examined in naming a mode's motion, so it may also stretch others.", "The lines are at their harmonic, transverse frequencies. Stability away from Γ wasn't calculated. Intensities are areas, averaged over directions and for a mole of the formula as it's written. A relative one has the largest as 100, and is null where symmetry forbids the line. Only the main shares of the kinetic energy are given.", "The values leave out spin–orbit coupling.", "The remaining notes are on the crystal's structure and ground state.", "The gap in r²SCAN is typically 20 to 30% too narrow, by our tests."], "values": {"infrared_active_lines": 39, "strongest_line_cm-1": 816, "its_intensity_km_per_mol": 1331, "total_intensity_km_per_mol": 10508, "highest_polar_longitudinal_frequency_cm-1": 1173, "lines": [{"frequency_cm-1": 58, "symmetry": "Au", "relative_intensity": 4, "raman_active": false, "kinetic_energy": "O 44%, Ba 41%"}, {"frequency_cm-1": 67, "symmetry": "Ag", "relative_intensity": null, "raman_active": true, "kinetic_energy": "Ba 77%"}, {"frequency_cm-1": 74, "symmetry": "Au", "relative_intensity": 0, "raman_active": false, "kinetic_energy": "Ba 49%, Te 26%, O 19%"}, {"frequency_cm-1": 75, "symmetry": "Ag", "relative_intensity": null, "raman_active": true, "kinetic_energy": "Ba 66%, O 19%"}, {"frequency_cm-1": 77, "symmetry": "Ag", "relative_intensity": null, "raman_active": true, "kinetic_energy": "Ba 90%"}, {"frequency_cm-1": 84, "symmetry": "Au", "relative_intensity": 0, "raman_active": false, "kinetic_energy": "Ba 84%"}, {"frequency_cm-1": 85, "symmetry": "Ag", "relative_intensity": null, "raman_active": true, "kinetic_energy": "Ba 77%, O 21%"}, {"frequency_cm-1": 89, "symmetry": "Ag", "relative_intensity": null, "raman_active": true, "kinetic_energy": "Ba 74%"}, {"frequency_cm-1": 96, "symmetry": "Au", "relative_intensity": 2, "raman_active": false, "kinetic_energy": "Ba 85%"}, {"frequency_cm-1": 97, "symmetry": "Ag", "relative_intensity": null, "raman_active": true, "kinetic_energy": "Ba 66%, Te 21%"}, {"frequency_cm-1": 102, "symmetry": "Au", "relative_intensity": 5, "raman_active": false, "kinetic_energy": "Ba 53%, Te 27%, O 19%"}, {"frequency_cm-1": 109, "symmetry": "Au", "relative_intensity": 6, "raman_active": false, "kinetic_energy": "Ba 47%, Te 28%, O 24%"}, {"frequency_cm-1": 111, "symmetry": "Ag", "relative_intensity": null, "raman_active": true, "kinetic_energy": "O 42%, Te 32%, Ba 19%"}, {"frequency_cm-1": 115, "symmetry": "Ag", "relative_intensity": null, "raman_active": true, "kinetic_energy": "Te 41%, O 31%, Ba 22%"}, {"frequency_cm-1": 124, "symmetry": "Au", "relative_intensity": 10, "raman_active": false, "kinetic_energy": "O 53%, Te 25%"}, {"frequency_cm-1": 130, "symmetry": "Ag", "relative_intensity": null, "raman_active": true, "kinetic_energy": "O 51%, Ba 31%"}, {"frequency_cm-1": 139, "symmetry": "Au", "relative_intensity": 2, "raman_active": false, "kinetic_energy": "O 71%"}, {"frequency_cm-1": 147, "symmetry": "Au", "relative_intensity": 13, "raman_active": false, "kinetic_energy": "O 63%, Ba 18%, P 16%"}, {"frequency_cm-1": 148, "symmetry": "Ag", "relative_intensity": null, "raman_active": true, "kinetic_energy": "O 71%, P 16%"}, {"frequency_cm-1": 153, "symmetry": "Au", "relative_intensity": 5, "raman_active": false, "kinetic_energy": "O 69%, P 17%"}, {"frequency_cm-1": 157, "symmetry": "Ag", "relative_intensity": null, "raman_active": true, "kinetic_energy": "O 59%, P 18%"}, {"frequency_cm-1": 159, "symmetry": "Ag", "relative_intensity": null, "raman_active": true, "kinetic_energy": "O 78%"}, {"frequency_cm-1": 163, "symmetry": "Au", "relative_intensity": 33, "raman_active": false, "kinetic_energy": "O 63%, Te 16%"}, {"frequency_cm-1": 166, "symmetry": "Ag", "relative_intensity": null, "raman_active": true, "kinetic_energy": "O 54%, Te 25%"}, {"frequency_cm-1": 176, "symmetry": "Au", "relative_intensity": 9, "raman_active": false, "kinetic_energy": "O 79%", "motion": "turns PO₄ groups"}, {"frequency_cm-1": 182, "symmetry": "Ag", "relative_intensity": null, "raman_active": true, "kinetic_energy": "O 86%", "motion": "turns PO₄ groups"}, {"frequency_cm-1": 183, "symmetry": "Ag", "relative_intensity": null, "raman_active": true, "kinetic_energy": "O 71%, P 20%", "motion": "shifts PO₄ groups"}, {"frequency_cm-1": 185, "symmetry": "Au", "relative_intensity": 5, "raman_active": false, "kinetic_energy": "O 71%, P 15%"}, {"frequency_cm-1": 192, "symmetry": "Ag", "relative_intensity": null, "raman_active": true, "kinetic_energy": "O 67%, Ba 16%"}, {"frequency_cm-1": 197, "symmetry": "Au", "relative_intensity": 8, "raman_active": false, "kinetic_energy": "O 84%", "motion": "turns PO₄ groups"}, {"frequency_cm-1": 209, "symmetry": "Ag", "relative_intensity": null, "raman_active": true, "kinetic_energy": "O 83%", "motion": "turns PO₄ groups"}, {"frequency_cm-1": 210, "symmetry": "Au", "relative_intensity": 19, "raman_active": false, "kinetic_energy": "O 59%, Te 20%, P 18%", "motion": "shifts PO₄ groups"}, {"frequency_cm-1": 218, "symmetry": "Ag", "relative_intensity": null, "raman_active": true, "kinetic_energy": "O 64%, Te 19%, P 15%"}, {"frequency_cm-1": 231, "symmetry": "Au", "relative_intensity": 10, "raman_active": false, "kinetic_energy": "O 92%", "motion": "turns PO₄ groups"}, {"frequency_cm-1": 256, "symmetry": "Ag", "relative_intensity": null, "raman_active": true, "kinetic_energy": "Te 64%, O 33%"}, {"frequency_cm-1": 265, "symmetry": "Au", "relative_intensity": 30, "raman_active": false, "kinetic_energy": "O 79%"}, {"frequency_cm-1": 268, "symmetry": "Ag", "relative_intensity": null, "raman_active": true, "kinetic_energy": "O 72%, Te 21%"}, {"frequency_cm-1": 273, "symmetry": "Ag", "relative_intensity": null, "raman_active": true, "kinetic_energy": "O 89%"}, {"frequency_cm-1": 281, "symmetry": "Au", "relative_intensity": 9, "raman_active": false, "kinetic_energy": "O 85%"}, {"frequency_cm-1": 286, "symmetry": "Ag", "relative_intensity": null, "raman_active": true, "kinetic_energy": "O 79%"}, {"frequency_cm-1": 336, "symmetry": "Au", "relative_intensity": 13, "raman_active": false, "kinetic_energy": "O 86%"}, {"frequency_cm-1": 383, "symmetry": "Ag", "relative_intensity": null, "raman_active": true, "kinetic_energy": "O 99%", "motion": "bends PO₄ groups"}, {"frequency_cm-1": 388, "symmetry": "Au", "relative_intensity": 19, "raman_active": false, "kinetic_energy": "O 93%"}, {"frequency_cm-1": 399, "symmetry": "Ag", "relative_intensity": null, "raman_active": true, "kinetic_energy": "O 99%", "motion": "bends PO₄ groups"}, {"frequency_cm-1": 407, "symmetry": "Au", "relative_intensity": 1, "raman_active": false, "kinetic_energy": "O 99%", "motion": "bends PO₄ groups"}, {"frequency_cm-1": 417, "symmetry": "Au", "relative_intensity": 25, "raman_active": false, "kinetic_energy": "O 90%"}, {"frequency_cm-1": 427, "symmetry": "Ag", "relative_intensity": null, "raman_active": true, "kinetic_energy": "O 96%", "motion": "bends PO₄ groups"}, {"frequency_cm-1": 442, "symmetry": "Au", "relative_intensity": 9, "raman_active": false, "kinetic_energy": "O 94%", "motion": "bends PO₄ groups"}, {"frequency_cm-1": 453, "symmetry": "Ag", "relative_intensity": null, "raman_active": true, "kinetic_energy": "O 96%", "motion": "bends PO₄ groups"}, {"frequency_cm-1": 462, "symmetry": "Au", "relative_intensity": 2, "raman_active": false, "kinetic_energy": "O 97%", "motion": "bends PO₄ groups"}, {"frequency_cm-1": 501, "symmetry": "Ag", "relative_intensity": null, "raman_active": true, "kinetic_energy": "O 96%", "motion": "stretches Te–O"}, {"frequency_cm-1": 527, "symmetry": "Au", "relative_intensity": 18, "raman_active": false, "kinetic_energy": "O 73%, P 26%", "motion": "bends PO₄ groups"}, {"frequency_cm-1": 528, "symmetry": "Au", "relative_intensity": 7, "raman_active": false, "kinetic_energy": "O 76%, P 23%", "motion": "bends PO₄ groups"}, {"frequency_cm-1": 532, "symmetry": "Ag", "relative_intensity": null, "raman_active": true, "kinetic_energy": "O 76%, P 23%", "motion": "bends PO₄ groups"}, {"frequency_cm-1": 548, "symmetry": "Au", "relative_intensity": 13, "raman_active": false, "kinetic_energy": "O 74%, P 25%", "motion": "bends PO₄ groups"}, {"frequency_cm-1": 550, "symmetry": "Ag", "relative_intensity": null, "raman_active": true, "kinetic_energy": "O 75%, P 25%", "motion": "bends PO₄ groups"}, {"frequency_cm-1": 555, "symmetry": "Ag", "relative_intensity": null, "raman_active": true, "kinetic_energy": "O 78%, P 22%", "motion": "bends PO₄ groups"}, {"frequency_cm-1": 567, "symmetry": "Au", "relative_intensity": 4, "raman_active": false, "kinetic_energy": "O 74%, P 25%", "motion": "bends PO₄ groups"}, {"frequency_cm-1": 568, "symmetry": "Ag", "relative_intensity": null, "raman_active": true, "kinetic_energy": "O 71%, P 27%", "motion": "bends PO₄ groups"}, {"frequency_cm-1": 588, "symmetry": "Au", "relative_intensity": 25, "raman_active": false, "kinetic_energy": "O 79%, P 19%", "motion": "bends PO₄ groups"}, {"frequency_cm-1": 603, "symmetry": "Ag", "relative_intensity": null, "raman_active": true, "kinetic_energy": "O 81%, P 18%", "motion": "bends PO₄ groups"}, {"frequency_cm-1": 607, "symmetry": "Au", "relative_intensity": 6, "raman_active": false, "kinetic_energy": "O 77%, P 21%", "motion": "bends PO₄ groups"}, {"frequency_cm-1": 608, "symmetry": "Ag", "relative_intensity": null, "raman_active": true, "kinetic_energy": "O 76%, P 23%", "motion": "bends PO₄ groups"}, {"frequency_cm-1": 638, "symmetry": "Au", "relative_intensity": 34, "raman_active": false, "kinetic_energy": "O 84%", "motion": "stretches Te–O"}, {"frequency_cm-1": 656, "symmetry": "Ag", "relative_intensity": null, "raman_active": true, "kinetic_energy": "O 96%", "motion": "stretches Te–O"}, {"frequency_cm-1": 816, "symmetry": "Au", "relative_intensity": 100, "raman_active": false, "kinetic_energy": "O 67%, P 32%", "motion": "stretches P–O antisymmetrically"}, {"frequency_cm-1": 836, "symmetry": "Ag", "relative_intensity": null, "raman_active": true, "kinetic_energy": "O 70%, P 29%", "motion": "stretches P–O"}, {"frequency_cm-1": 865, "symmetry": "Ag", "relative_intensity": null, "raman_active": true, "kinetic_energy": "O 67%, P 33%", "motion": "stretches P–O antisymmetrically"}, {"frequency_cm-1": 881, "symmetry": "Au", "relative_intensity": 53, "raman_active": false, "kinetic_energy": "O 77%, P 22%", "motion": "stretches P–O"}, {"frequency_cm-1": 943, "symmetry": "Ag", "relative_intensity": null, "raman_active": true, "kinetic_energy": "O 90%", "motion": "stretches P–O"}, {"frequency_cm-1": 949, "symmetry": "Au", "relative_intensity": 48, "raman_active": false, "kinetic_energy": "O 84%, P 15%", "motion": "stretches P–O"}, {"frequency_cm-1": 970, "symmetry": "Ag", "relative_intensity": null, "raman_active": true, "kinetic_energy": "O 84%, P 15%", "motion": "stretches P–O"}, {"frequency_cm-1": 972, "symmetry": "Au", "relative_intensity": 28, "raman_active": false, "kinetic_energy": "O 82%, P 18%", "motion": "stretches P–O"}, {"frequency_cm-1": 1036, "symmetry": "Au", "relative_intensity": 60, "raman_active": false, "kinetic_energy": "O 66%, P 34%", "motion": "stretches P–O antisymmetrically"}, {"frequency_cm-1": 1058, "symmetry": "Ag", "relative_intensity": null, "raman_active": true, "kinetic_energy": "O 59%, P 41%", "motion": "stretches P–O antisymmetrically"}, {"frequency_cm-1": 1062, "symmetry": "Ag", "relative_intensity": null, "raman_active": true, "kinetic_energy": "O 63%, P 37%", "motion": "stretches P–O antisymmetrically"}, {"frequency_cm-1": 1067, "symmetry": "Au", "relative_intensity": 57, "raman_active": false, "kinetic_energy": "O 58%, P 42%", "motion": "stretches P–O antisymmetrically"}, {"frequency_cm-1": 1094, "symmetry": "Au", "relative_intensity": 50, "raman_active": false, "kinetic_energy": "O 55%, P 45%", "motion": "stretches P–O antisymmetrically"}, {"frequency_cm-1": 1097, "symmetry": "Ag", "relative_intensity": null, "raman_active": true, "kinetic_energy": "O 55%, P 45%", "motion": "stretches P–O antisymmetrically"}, {"frequency_cm-1": 1140, "symmetry": "Au", "relative_intensity": 46, "raman_active": false, "kinetic_energy": "O 55%, P 45%", "motion": "stretches P–O antisymmetrically"}, {"frequency_cm-1": 1164, "symmetry": "Ag", "relative_intensity": null, "raman_active": true, "kinetic_energy": "O 56%, P 44%", "motion": "stretches P–O antisymmetrically"}]}, "structure": {"cell": {"a": 6.955, "b": 7.407, "c": 8.934, "alpha": 76.84, "beta": 80.1, "gamma": 75.66}, "sites": [["Ba", "2i", 0.1027, 0.3834, 0.2434], ["Ba", "2i", 0.3673, 0.8052, 0.4173], ["P", "2i", 0.1381, 0.1213, 0.6463], ["P", "2i", 0.3775, 0.5193, 0.8172], ["Te", "2i", 0.3525, 0.8883, 0.9555], ["O", "2i", 0.0366, 0.7083, 0.3494], ["O", "2i", 0.0687, 0.9352, 0.6745], ["O", "2i", 0.199, 0.5261, 0.94], ["O", "2i", 0.2767, 0.1104, 0.7763], ["O", "2i", 0.2799, 0.149, 0.4942], ["O", "2i", 0.3302, 0.5211, 0.6568], ["O", "2i", 0.3792, 0.0726, 0.0998], ["O", "2i", 0.4476, 0.6544, 0.1439], ["O", "2i", 0.4688, 0.6999, 0.8051]], "relaxed_in": "r²SCAN", "starting_structure": "a calculated one from the Materials Project"}, "ground_state": {"method": "r²SCAN", "program": "dft", "energy_above_hull_meV_per_atom": 0, "magnetic_order": "none"}, "notes_on_the_results": {"notes": ["The Born charges, as means over directions and each element's atoms, are 2.77 for Ba, 3.58 for P, 4.29 for Te and −1.89 for O. A line's dipole needn't follow from the mean Born charges, since their principal values run from 2.66 to 4.69 for P, from 2.20 to 5.56 for Te and from −3.95 to −0.84 for O."]}, "run_times": {"this_property": ["r²SCAN DFPT Γ-point phonons, permittivity and Born charges with their ground state (28 atoms, 24 k-points, further k-points of its own for the field's response): 83 s on 16 vCPUs (AMD EPYC)."]}}